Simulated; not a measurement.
{"formula": "Ta3Cu3N", "space_group": "Fd-3m", "property": "Bader charges", "method": {"name": "r²SCAN, with Bader's analysis of the density", "program": "our DFT code", "known_error": "In our tests on over 100 crystals, our DFT code's and VASP's mean charges of an element differed by 0.01 e in the median, and by about 0.3 e at most, in perchlorates, where our DFT code's match a calculation with all the electrons."}, "notes": ["Sites are numbered by element in the order of the structure's list, and are given only where an element's atoms differ by 0.05 e or more.", "A Bader charge is not an oxidation state: in a salt it's usually smaller, and in an alloy it also counts how the atoms share the space.", "Our own script averages the atoms' charges, and gives any maximum of the density on a bond between two like atoms of a non-metal or metalloid to those atoms.", "Electrons between the atoms, as in an electride, count as an atom's unless the density has a maximum there.", "The values leave out spin–orbit coupling."], "structure": {"origin_choice": 2, "cell": {"a": 11.401}, "sites": [["Ta", "48f", 0.4412, 0.125, 0.125], ["Cu", "16c", 0, 0, 0], ["Cu", "32e", 0.2068, 0.2068, 0.2068], ["N", "16d", 0.5, 0.5, 0.5]], "relaxed_in": "r²SCAN", "starting_structure": "a calculated one from the Alexandria database"}, "values": {"mean_charges_e": {"Ta": 1.09, "Cu": -0.44, "N": -1.95}, "charges_of_unlike_sites_e": {"Cu1": -0.34, "Cu2": -0.49}, "mean_basin_volumes_Å3": {"Ta": 14.5, "Cu": 13.2, "N": 9.5}}, "ground_state": {"method": "r²SCAN", "program": "our DFT code", "energy_above_hull_meV_per_atom": 54, "magnetic_order": "none"}, "run_times": {"this_property": ["Our DFT code, r²SCAN single point with Bader charges (28 atoms, 6×6×6 k-mesh): 53 s on 4 vCPUs (AMD EPYC)."]}}